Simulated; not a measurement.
{"formula": "CuV2S4", "space_group": "Fd-3m", "property": "sound speeds, the Debye temperature, and rough estimates of the thermal conductivity", "method": {"name": "Christoffel's equation for sound, starting from the crystal as relaxed in PBE", "program": "dft", "run_in": "PBE", "by_quantity": ["Debye temperature, longitudinal speed of sound, transverse speed of sound: PBE, from the elastic constants"], "in_general": "The elastic constants, from strained cells in the ground state's own method, give the speeds and the Debye temperature. Cahill's model gives the conductivity of a glass, and Slack's formula a rough one for the crystal, with no scattering calculated and the anharmonicity guessed from Poisson's ratio. In our test on 51 measured crystals, with r²SCAN's elastic constants, Slack's was typically off by a factor of 2.6, either way. The ground state's own program gives the stresses. Our own scripts fit the elastic constants to them, and apply the published formulas.", "caveats": ["The ground state's runs didn't search the filling of the open d or f shell, so a state of lower energy, perhaps with a gap, may have been missed."]}, "structure": {"origin_choice": 2, "cell": {"a": 9.836}, "sites": [["Cu", "8a", 0.125, 0.125, 0.125], ["V", "16d", 0.5, 0.5, 0.5], ["S", "32e", 0.2559, 0.2559, 0.2559]], "relaxed_in": "PBE", "starting_structure": "a calculated one from the Materials Project"}, "values": {"longitudinal_sound_speed_of_a_polycrystal_in_km/s": 5.81, "shear_sound_speed_of_a_polycrystal_in_km/s": 2.88, "Debye_mean_of_the_sound_speeds_in_km/s": 3.23, "highest_sound_speed_in_any_direction_in_km/s": 5.82, "lowest_sound_speed_in_any_direction_in_km/s": 2.87, "acoustic_impedance_of_a_polycrystal_in_MRayl": 23.8, "Debye_temperature_from_the_elastic_constants_in_K": 374, "least_lattice_thermal_conductivity_at_300_K_by_Cahill's_model_in_W/(m_K)": 0.86, "lattice_thermal_conductivity_at_300_K_by_Slack's_formula_in_W/(m_K)": null}, "notes_on_the_results": {"notes": ["Sound, from the elastic constants by the DFT code's PBE: in a polycrystal 5.81 km/s lengthwise and 2.88 in shear, from a bulk modulus of 93.2 GPa, a shear modulus of 33.9 GPa and a density of 4.10 g/cm³. Its acoustic impedance is 23.8 MRayl.", "The three waves' speeds in km/s are 5.82, 2.87 and 2.87 along a. Over all directions they range from 2.87 to 5.82.", "Debye temperature: 374 K, from a mean speed of 3.23 km/s, which is over the single crystal's directions and weights the slowest waves most.", "Cahill's model gives 0.86 W/(m K) at 300 K for the conductivity that its lattice would have as a glass, which is roughly the least that it could have.", "In PBE it is a metal, whose electrons carry and scatter heat, so Slack's estimate is left out."]}, "run_times": {"this_calculation": ["PBE relaxation in a fixed cell for the elastic constants, 5 runs (14 atoms, 10×10×10 k-mesh, spin-polarised): from 65 s (3 steps) to 10 min (5 steps) on 16 vCPUs, summing to 25 min."]}}